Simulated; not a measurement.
{"formula": "C26H24N6O8", "space_group": "P-1", "property": "effective masses", "method": {"name": "r²SCAN+rVV10 without spin–orbit coupling or phonons, as the bare bands' conductivity masses, averaged over each edge's carriers at 300 K", "program": "The DFT code and BoltzTraP2 26.3.1"}, "notes": ["A carrier's mass is the harmonic mean over directions.", "The distance to the next band is the least at one k-point, among the states within 0.1 eV of the edge.", "A density-of-states mass gives the effective density of states at 300 K, and can lie under the conductivity mass where a band isn't parabolic.", "Values are capped at 50 mₑ. A heavier mass is only rough, and the interpolation's noise can make it far too light.", "Coordinates of k are in the reciprocal axes of the conventional cell.", "The remaining notes are on the crystal's structure and ground state.", "In a crystal of molecules, the gap in r²SCAN+rVV10 was typically 35 to 45% narrower than by G₀W₀ in our tests."], "caution": "The crystal's structure or ground state is in some doubt; see the notes after the results.", "values": {"electron_mass_mₑ": 5.3, "electron_masses_by_direction_mₑ": {"at 7° from a": 2.5, "at 10° from the normal to the ac plane": 6.8, "normal to the ab plane": "over 50"}, "electron_density_of_states_mass_mₑ": 4.7, "effective_density_of_conduction_states_at_300_K_per_cm3": 2.5e+20, "conduction_bottom_at": "zone-boundary point k = (0.5, 0.5, 0)", "distance_to_the_next_conduction_band_eV": 0.37, "hole_mass_mₑ": "over 50", "hole_masses_by_direction_mₑ": {"at 10° from the normal to the ac plane": 31, "at 6° from [101]": "over 50", "at 26° from a": "over 50"}, "hole_density_of_states_mass_mₑ": 15, "effective_density_of_valence_states_at_300_K_per_cm3": 1.4e+21, "valence_top_at": "zone-boundary point k = (0.5, 0.5, 0)", "distance_to_the_next_valence_band_eV": 0.09}, "structure": {"cell": {"a": 6.486, "b": 7.034, "c": 13.416, "alpha": 82.06, "beta": 87.32, "gamma": 66}, "sites": [["C", "2i", 0.0469, 0.149, 0.0726], ["C", "2i", 0.2171, 0.532, 0.2503], ["C", "2i", 0.2212, 0.1879, 0.3384], ["C", "2i", 0.2174, 0.0561, 0.4252], ["C", "2i", 0.2402, 0.3767, 0.3436], ["C", "2i", 0.2356, 0.1096, 0.5192], ["C", "2i", 0.2374, 0.8063, 0.8137], ["C", "2i", 0.2645, 0.4287, 0.4372], ["C", "2i", 0.262, 0.2949, 0.5229], ["C", "2i", 0.2778, 0.0715, 0.0341], ["C", "2i", 0.3307, 0.6541, 0.9103], ["C", "2i", 0.3247, 0.1465, 0.9376], ["C", "2i", 0.4548, 0.9251, 0.0962], ["H", "2i", 0.0932, 0.9152, 0.1972], ["H", "2i", 0.1316, 0.6134, 0.0431], ["H", "2i", 0.2046, 0.1483, 0.265], ["H", "2i", 0.2003, 0.9112, 0.4188], ["H", "2i", 0.1905, 0.2594, 0.8879], ["H", "2i", 0.2338, 0.0098, 0.5879], ["H", "2i", 0.228, 0.7237, 0.7519], ["H", "2i", 0.2806, 0.5734, 0.4429], ["H", "2i", 0.3339, 0.8995, 0.7897], ["H", "2i", 0.4171, 0.4926, 0.895], ["H", "2i", 0.4467, 0.6937, 0.9509], ["H", "2i", 0.423, 0.8644, 0.1713], ["O", "2i", 0.1815, 0.4835, 0.168], ["O", "2i", 0.2306, 0.7004, 0.2643], ["O", "2i", 0.2839, 0.237, 0.6966], ["O", "2i", 0.2961, 0.5248, 0.6213], ["N", "2i", 0.0089, 0.9383, 0.8431], ["N", "2i", 0.1255, 0.6832, 0.9694], ["N", "2i", 0.2828, 0.3562, 0.6203]], "relaxed_in": "r²SCAN+rVV10", "starting_structure": "a measured one from the Crystallography Open Database"}, "ground_state": {"method": "r²SCAN+rVV10", "program": "dft", "energy_above_hull_meV_per_atom": 292, "magnetic_order": "none"}, "notes_on_the_results": {"notes": ["Electrons, whose edge lies at the zone-boundary point k = (0.5, 0.5, 0): 2.46 mₑ at 7° from a, 6.75 at 10° from the normal to the ac plane and 110 normal to the ab plane, with a harmonic mean of 5.32. Their density-of-states mass, with all bands and valleys, is 4.67 mₑ. At the edge's own wavevector, the next band lies 0.51 eV higher. Among the states within 0.1 eV of the edge, that vertical distance falls to about 0.37 eV.", "Holes, whose edge lies at the zone-boundary point k = (0.5, 0.5, 0): 31.0 mₑ at 10° from the normal to the ac plane, 84 at 6° from [101] and 130 at 26° from a, with a harmonic mean of 58. Their density-of-states mass, with all bands and valleys, is 14.8 mₑ. At the edge's own wavevector, the next band lies 0.16 eV lower. Among the states within 0.1 eV of the edge, that vertical distance falls to about 0.09 eV.", "The remaining notes are on the crystal's structure and ground state.", "Its volume ends 8% smaller and its cell's a ends 7% shorter than in the measured structure from which it began. The calculation leaves out thermal and zero-point expansion."], "on_the_method": {"known_error": "We have no test on crystals of molecules or on bands as narrow as its electrons' and holes', whose masses depend strongly on the functional, and whose real carriers often hop as small polarons."}}, "run_times": {"this_property": ["r²SCAN+rVV10 single point with band energies, 4 runs (64 atoms, 18 k-points): from 19 s (bands at 62 k-points) to 51 s (bands at 320 k-points) on 16 vCPUs (AMD EPYC), summing to 2.8 min.", "BoltzTraP2, band interpolation and Boltzmann transport (64 atoms, 8 bands, 319 irreducible k-points): 4 s on 4 vCPUs (AMD EPYC).", "Together these used 45 vCPU-minutes."]}}